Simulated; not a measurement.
{"formula": "Ag2MnGeS4", "space_group": "I-4", "property": "band gap", "method": {"name": "HSE06, without phonons or spin–orbit coupling", "program": "dft", "known_error": "In our tests on eight chalcogenides of divalent manganese, HSE06 missed the measured gap by 0.3 eV on average, and was about 1 eV too narrow in the one oxide."}, "notes": ["Whether the gap is direct is judged in the zone of the magnetic cell, which is twice as large as the crystal's primitive cell and folds its bands.", "The remaining notes are on the crystal's structure and ground state.", "r²SCAN can choose the wrong magnetic order, or give one to a crystal that really has none."], "structure": {"cell": {"a": 5.735, "c": 10.742}, "sites": [["Ag", "2a", 0, 0, 0], ["Ag", "2c", 0, 0.5, 0.25], ["Mn", "2b", 0, 0, 0.5], ["Ge", "2d", 0, 0.5, 0.75], ["S", "8g", 0.2147, 0.2654, 0.6301]], "relaxed_in": "r²SCAN", "starting_structure": "a calculated one, made by putting other elements into a structure from the Materials Project or the Crystallography Open Database and relaxing it with the learned potential PET-OMat"}, "values": {"band_gap_eV": 2.32, "gap_type": "direct", "least_direct_gap_eV": 2.32}, "ground_state": {"method": "r²SCAN", "program": "dft", "energy_above_hull_meV_per_atom": 0, "band_gap_eV": 1.56, "magnetic_order": "antiferromagnetic"}, "run_times": {"this_property": ["HSE06 single point with band energies (16 atoms, 18 k-points, bands at 7 k-points, spin-polarised): 1.9 min on 16 vCPUs (AMD EPYC)."]}}